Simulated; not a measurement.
{"formula": "AlO(OH)", "space_group": "Pmn2_1", "property": "orbital make-up of the electronic states", "method": {"name": "r²SCAN, with Löwdin's projections of the states", "program": "our DFT code", "known_error": "In our tests on 61 crystals, our DFT code and VASP agreed within 0.05 eV on a centre and 1 point on a share nine times in ten, but another choice of orbitals often changes a share by 10 to 60% of itself, and typically moves a centre by 0.1 eV, or by 0.3 for an early metal's d and 0.7 for a metal's p."}, "notes": ["Our DFT code projects the states on free atoms' orbitals, made orthogonal by Löwdin's method, and our own script averages over energy, so counts and shares are approximate.", "A shell's centre is the mean energy of the middle 80% of its filled states, over all its element's atoms, and its marks are the means around their 10% and 90% points. Its count includes its share of the bonds, so a formally empty shell has one too.", "What a shell has below the lowest energy that is counted, as in the 2s bands of N, O and F, is left out, so its count can be short.", "Energies are from the valence-band top, and states are counted down to −12 eV. A shell may have gaps between its marks, so its centre is a mean and needn't be a level. Weight in a distant band can pull a mark far out, and the centre too.", "The shares of the highest filled and the lowest empty state are means over any states that are degenerate with them. Those within 0.3 eV can differ, since a flatter band nearby can outweigh that state.", "The remaining notes are on the crystal's structure and ground state.", "The measured crystal that matches it was made under high pressure, and may be only metastable at normal pressure.", "A real form can lie above another if it is made at high pressure or temperature. DFT can also misrank two forms, as r²SCAN puts rutile above anatase, and hcp Co above bcc.", "The gap in r²SCAN is typically 20 to 30% too narrow, by our tests."], "caution": "Some of these results are doubtful; see the notes after them.", "structure": {"cell": {"a": 2.832, "b": 4.226, "c": 4.715}, "sites": [["Al", "2a", 0, 0.2235, 0], ["O", "2a", 0, 0.0008, 0.3413], ["O", "2a", 0, 0.5009, 0.6454], ["H", "2a", 0, 0.3068, 0.5176]], "relaxed_in": "r²SCAN", "starting_structure": "a measured one from the Crystallography Open Database"}, "values": {"filled_shells": {"Al 3p": {"electrons_per_atom": 0.7, "centre_eV": -3.91, "lower_mark_eV": -6.6, "upper_mark_eV": -1.9}, "O 2p": {"electrons_per_atom": 5.1, "centre_eV": -2.98, "lower_mark_eV": -6.4, "upper_mark_eV": -0.7}, "H 1s": {"electrons_per_atom": 0.4, "centre_eV": -6.15, "lower_mark_eV": -7.2, "upper_mark_eV": -3.4}}, "shares_within_0.3_eV_of_the_valence_band_top_percent": {"O 2p": 98, "the rest": 1}, "shares_within_0.3_eV_of_the_conduction_band_bottom_percent": {"H 1s": 12, "Al 3p": 4, "O 2p": 2, "the rest": 83}, "shares_of_the_highest_filled_state_percent": {"O 2p": 99, "the rest": 1}, "shares_of_the_lowest_empty_state_percent": {"H 1s": 13, "Al 3p": 1, "the rest": 87}}, "ground_state": {"method": "r²SCAN", "program": "our DFT code", "energy_above_hull_meV_per_atom": 26, "magnetic_order": "none"}, "notes_on_the_results": {"notes": ["The rest of the states lies in shells that aren't named, such as most elements' outer s, or in no orbital, as between the atoms. At the conduction-band bottom it is so large that the named shells are a poor description.", "The remaining notes are on the crystal's structure and ground state.", "The crystal lies 26 meV per atom above another structure of this formula, a measured one (COD 9005758) in space group Pnma."]}, "run_times": {"this_property": ["Our DFT code, r²SCAN single point with density of states (8 atoms, 324 k-points, 3,120-point k-mesh for the density of states): 9 s on 16 vCPUs (AMD EPYC)."]}}